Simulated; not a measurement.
{"formula": "AgZn(SeO4)2", "space_group": "C2/m", "property": "electric field gradients and quadrupole couplings", "method": {"name": "r²SCAN", "program": "dft", "known_error": "In our tests on 74 crystals, none a known magnet or with a U, 83 quadrupole couplings lay typically 10% from the measured ones, but small ones can be far off, and in four salts with nearly degenerate d orbitals Fe's Mössbauer splittings were mostly 1.6 to 3 times too large."}, "notes": ["The gradients are for atoms at rest. Vzz is the tensor's principal value of largest size. A coupling is the size of eQVzz/h, for the isotope's tabulated quadrupole moment Q (Stone, IAEA, INDC(NDS)-0833, 2021). A site's number counts its element's sites in the structure's order.", "The gradients are those of the magnetic state, whose order, uneven filling of the orbitals or slight distortion can give a site a gradient or an asymmetry that the structure's symmetry forbids. Where it makes a site's atoms differ, the largest is given. An NQR line leaves out the hyperfine field of that order, which would split it.", "The remaining notes are on the crystal's structure and ground state.", "r²SCAN can choose the wrong magnetic order, or give one to a crystal that really has none."], "caution": "Some of these results are doubtful; see the notes after them.", "values": {"sites": {"Ag": {"Vzz_1e21_V_per_m2": 14.3, "asymmetry": 0.33}, "Zn": {"Vzz_1e21_V_per_m2": -3.5, "asymmetry": 0.24, "Vzz_axis": "towards a neighbouring O", "isotope": "67Zn", "quadrupole_coupling_size_MHz": 10.3, "highest_NQR_line_MHz": 3.07}, "Se": {"Vzz_1e21_V_per_m2": 0.61, "asymmetry": 1.0}, "O1": {"Vzz_1e21_V_per_m2": 18.4, "asymmetry": 0.29, "isotope": "17O", "quadrupole_coupling_size_MHz": 11.4, "highest_NQR_line_MHz": 3.36}, "O2": {"Vzz_1e21_V_per_m2": 17.3, "asymmetry": 0.63, "isotope": "17O", "quadrupole_coupling_size_MHz": 10.7, "highest_NQR_line_MHz": 3.02}, "O3": {"Vzz_1e21_V_per_m2": 17.4, "asymmetry": 0.34, "isotope": "17O", "quadrupole_coupling_size_MHz": 10.7, "highest_NQR_line_MHz": 3.15}}}, "structure": {"cell": {"a": 8.257, "b": 5.569, "c": 6.933, "beta": 92.29}, "sites": [["Ag", "2a", 0, 0, 0], ["Zn", "2c", 0, 0, 0.5], ["Se", "4i", 0.3505, 0, 0.2685], ["O", "4i", 0.2379, 0, 0.4558], ["O", "4i", 0.2524, 0, 0.0556], ["O", "8j", 0.0315, 0.2582, 0.7251]], "relaxed_in": "r²SCAN", "starting_structure": "a calculated one, made by putting other elements into a structure from the Materials Project or the Crystallography Open Database and relaxing it with the learned potential PET-OMat"}, "ground_state": {"method": "r²SCAN", "program": "dft", "energy_above_hull_meV_per_atom": 17, "magnetic_order": "antiferromagnetic"}, "notes_on_the_results": {"notes": ["Where the asymmetry is near 1, Vzz's sign and axis say little.", "The remaining notes are on the crystal's structure and ground state.", "Without a U, the gap in r²SCAN of a compound with moments on an open d shell can be several times too narrow."]}, "run_times": {"this_property": ["r²SCAN single point with electric field gradients (24 atoms, 144 k-points, spin-polarised): 46 s on 16 vCPUs (AMD EPYC)."]}}